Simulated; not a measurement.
{"formula": "LuYO2(O2)", "space_group": "Cm", "property": "surface energy and band edges", "of": {"face": "(1 0 0)", "terminations": ["half a plane of O, with O at 0.36 Å and Lu at 0.59 Å beneath it as cut", "half a plane of O, with O at 1.26 Å, O at 1.61 Å and Y at 1.86 Å beneath it as cut"]}, "method": {"name": "r²SCAN on a slab", "program": "dft"}, "notes": ["The cut leaves half of one plane on each side, and a face that ends in a whole plane can have very different values.", "The cut breaks 9.0 Lu–O (2.21 to 2.36 Å), 6.7 Y–O (2.23 to 2.38 Å) and 2.2 O–O (1.47 Å) bonds per nm², for the two new faces together.", "The slab's two sides differ, so its energy and stress are their means, and any pair of numbers is in the order of the terminations.", "The slab is bare and stoichiometric. A learned potential (PET-OMat) chose its cut.", "The remaining notes are on the crystal's structure and ground state.", "The gap in r²SCAN is typically 20 to 30% too narrow, by our tests."], "caution": "Some of these results are doubtful; see the notes after them.", "values": {"mean_surface_energy_J_per_m2": null, "ionisation_energy_eV": null, "electron_affinity_eV": null}, "structure": {"cell": {"a": 6.77, "b": 3.65, "c": 6.103, "beta": 96.04}, "sites": [["Lu", "2a", 0, 0, 0], ["Y", "2a", 0.3635, 0, 0.457], ["O", "2a", 0.0346, 0, 0.3693], ["O", "2a", 0.327, 0, 0.0773], ["O", "2a", 0.5872, 0, 0.7842], ["O", "2a", 0.7745, 0, 0.6817]], "relaxed_in": "r²SCAN", "starting_structure": "a calculated one from the Alexandria database", "slab": {"atoms": 84, "thickness_A": 23.6, "surface_cell": {"a": 6.1, "b": 7.3, "gamma": 90.0}}}, "ground_state": {"method": "r²SCAN", "program": "dft", "energy_above_hull_meV_per_atom": 17, "magnetic_order": "none"}, "notes_on_the_results": {"notes": ["As cut, the slab has an electric field inside, from a polar cut or from charge that passes between its sides, and it wasn't relaxed. Another termination of this face needn't have one. Such a field tilts a slab's levels, and makes its energy depend on its thickness. So its figures are unreliable, and none is given as a value."], "on_the_method": {"known_error": "None applies, since it gives no value."}}, "run_times": {"this_property": ["The learned potential PET-OMat, first guess at the structure, which DFT may not use (6 atoms): 8 s on 4 vCPUs (AMD EPYC).", "The learned potential PET-OMat, screening and relaxations of candidate slabs, 5 runs (at most 128 atoms): from 51 s (1 face) to 4.9 min (14 faces) on 16 vCPUs (AMD EPYC), summing to 10 min.", "r²SCAN single point, 8 runs (cell with vacuum): from 21 s (42 atoms, 18 k-points) to 5.8 min (84 atoms, 72 k-points) on 16 vCPUs (AMD EPYC), summing to 11 min.", "r²SCAN single point, 5 runs: from 11 s (6 atoms, 192 k-points) to 51 s (30 atoms, 24 k-points, cell with vacuum) on 4 vCPUs (AMD EPYC), summing to 2.1 min.", "r²SCAN single point, 5 runs (6 atoms): from 6 s (162 k-points) to 2.1 min (2,700 k-points) on 4 vCPUs, summing to 2.7 min.", "r²SCAN single point (36 atoms, 12 k-points, cell with vacuum): 23 s on 16 vCPUs (AMD EPYC).", "r²SCAN single point, 2 runs: 5 s (30 atoms, 135 k-points, cell with vacuum) and 5 s (12 atoms, 1,440 k-points) on one H100 GPU.", "r²SCAN relaxation in a fixed cell, 3 runs (cell with vacuum): from 53 s (36 atoms, 9 k-points, 6 steps) to 3.6 min (30 atoms, 60 k-points, 5 steps) on 4 vCPUs (Intel Xeon), summing to 6.3 min.", "r²SCAN relaxation in a fixed cell, 2 runs (cell with vacuum): 32 s (54 atoms, 9 k-points, 6 steps) and 73 s (42 atoms, 60 k-points, 7 steps) on 16 vCPUs (AMD EPYC).", "r²SCAN single point with band energies (54 atoms, 12 k-points, bands at 20 k-points, cell with vacuum): 50 s on 16 vCPUs (AMD EPYC).", "r²SCAN single point with band energies, 2 runs (6 atoms, bands at 1 k-point): 6 s (75 k-points) and 7 s (108 k-points) on 4 vCPUs (AMD EPYC).", "HSE06 single point with band energies (6 atoms, 75 k-points, bands at 8 k-points): 11 s on 16 vCPUs (AMD EPYC).", "HSE06 single point, 2 runs (cell with vacuum): 37 s (36 atoms, 4 k-points) and 2.1 min (30 atoms, 24 k-points) on 16 vCPUs (AMD EPYC).", "Together these used 8.0 vCPU-hours and 10 s of an H100.", "These runs were for 6 cuts of its faces together."]}}